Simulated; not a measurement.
{"molecule": "TaCl2", "what": "The cross section and rate for the ionisation of tantalum dichloride by electrons, with its polarisability, in the gas", "formula": "Cl2Ta", "about": "Each species is calculated as one molecule in vacuum, in its lowest form found. Molecules are chosen to fill series, and some have never been made.", "series": ["The ions of MCl2, in the gas", "The ions of TaClX, in the gas", "The ions of TaX2, in the gas", "The ions of TaHₙCl2, in the gas", "The ions of TaH₂₋ₙClₙ, in the gas", "The ions of TaMe₂₋ₙClₙ, in the gas", "The ions of TaFₙCl2, in the gas", "The ions of TaF₂₋ₙClₙ, in the gas", "The ions of TaClₙ, in the gas", "The ions of TaCl2Brₙ, in the gas", "The ions of TaCl₂₋ₙBrₙ, in the gas", "The ions of TaCl₂₋ₙIₙ, in the gas", "The ions of TaCl₂₋ₙ(NH2)ₙ, in the gas", "The ions of TaCl₂₋ₙ(NMe2)ₙ, in the gas", "The ions of TaCl₂₋ₙ(OH)ₙ, in the gas", "The ions of TaCl₂₋ₙ(OMe)ₙ, in the gas", "The ions of TaCl₂₋ₙ(OEt)ₙ, in the gas"], "method": {"structure": "The lowest form found of the neutral, a quartet, from starts that the learned potential OrbMol-v2 proposed. It was relaxed in ωB97X-D3(BJ), in PySCF.", "cross_section": "The binary-encounter-Bethe (BEB) model of Kim and Rudd (Phys. Rev. A 50, 3954), a formula with no fitted constant, on the binding and kinetic energies of Hartree–Fock orbitals from PySCF 2.15.1. Those are in def2-TZVP. The level with the largest share (100%) of the orbital that ωB97X-D3(BJ)'s ion lacks is moved to ωB97M-V's vertical ionisation energy, as is any that lies above that, and the others keep Hartree–Fock's energies, which are often too deep. The rates depend strongly on those levels, so they're rougher than the peak. It's the total over all the ions that a collision gives, but leaves out excitation followed by autoionisation. Orbitals of like energies are listed together. Atoms beyond Ne have that basis uncontracted, and SBKJC core potentials, after Huo and Kim (Chem. Phys. Lett. 319, 576). Ionisation from those cores is left out.", "on_G₀W₀'s_levels": "The same sum, on ωB97X-D3(BJ)'s orbitals in that basis, with their binding energies from PySCF's G₀W₀ (density-fitted, by analytic continuation), and with no level moved. Each estimates a band of the photoelectron spectrum, without spin–orbit coupling, though beyond about 20 eV a real band often breaks up into satellites. Levels that DFT puts deeper than 40 eV only keep DFT's energies, and are marked so. A level's make-up is Löwdin's, in the free atoms' orbitals. Each spin has levels of its own, which only roughly stand for the ion's multiplets.", "dipole_and_polarisability": "ωB97M-V without its VV10 term, in PySCF, with all electrons in x2c-TZVPPall and diffuse functions. The polarisability is the electronic part alone, from the dipole in small static fields."}, "checks_against_measurements": ["On 1 measured peak cross section of a transition metal's compound, BEB on Hartree–Fock's levels is off by 0.30 Å² (2.0%), but that is too few to judge. BEB on G₀W₀'s levels is off by 9.7%.", "The rates, and the cross sections away from the peak, aren't checked.", "On 23 measured first photoelectron bands of transition metals' compounds (mostly closed shells), G₀W₀ is off by a mean of 0.25 eV (2.6%) and at most 0.7 eV, which passes the limit of 5% that was set beforehand. Their deeper levels aren't checked.", "On 16 measured polarisabilities (of hydrides, halides, three metallocenes and OsO4), ωB97M-V is off by a mean of 0.31 Å³ (3.6%), which passes the limit of 6% that was set beforehand, as do its trends. It had no case like this one, so this counts as unchecked."], "doubts": ["Some of these results are doubtful; see the notes after them."], "vertical_ionisation_energy_eV": {"ωB97M-V": 8.09, "PBE0-D3(BJ)": 8.14, "r²SCAN-D4": 8.08, "B2GP-PLYP-D3(BJ)": 8.01, "CCSD(T)": 8.09}, "Hartree–Fock_orbitals_[binding_eV,kinetic_eV,electrons]": [[9.6, 23.0, 1], [9.7, 39.0, 2, "moved to the ionisation energy"], [12.8, 22.3, 4], [13.2, 22.1, 4], [13.2, 26.7, 2], [15.3, 24.7, 2], [28.9, 16.4, 2], [29.6, 14.9, 2], [47.2, 47.7, 2], [49.2, 45.7, 1], [51.4, 45.6, 3], [87.2, 36.1, 1], [89.6, 35.4, 1]], "BEB_cross_section_Å²": {"10 eV": 0.413, "12 eV": 0.969, "15 eV": 2.49, "20 eV": 5.42, "30 eV": 8.81, "50 eV": 11.2, "70 eV": 11.5, "100 eV": 10.9, "200 eV": 8.4, "500 eV": 4.82, "1000 eV": 2.9}, "its_peak": {"eV": 66, "Å²": 11.5}, "BEB_rate_coefficient_for_Maxwellian_electrons_m³_per_s": {"kT = 2 eV": {"value": 5.6e-16, "with_the_methods'_highest_and_lowest_ionisation_energies": [5.5e-16, 5.8e-16]}, "kT = 3 eV": {"value": 3.7e-15, "with_the_methods'_highest_and_lowest_ionisation_energies": [3.6e-15, 3.7e-15]}, "kT = 5 eV": {"value": 2e-14, "with_the_methods'_highest_and_lowest_ionisation_energies": [2e-14, 2e-14]}, "kT = 10 eV": {"value": 9.2e-14, "with_the_methods'_highest_and_lowest_ionisation_energies": [9.2e-14, 9.3e-14]}}, "on_G₀W₀'s_levels": {"G₀W₀_levels_[binding_eV,kinetic_eV,electrons,make-up]": [[8.1, 38.5, 2, "98% Ta 5d"], [9.0, 22.8, 1, "55% Ta 6s, 43% Ta 5d"], [12.2, 22.6, 4, "99% Cl 3p"], [12.5, 26.9, 2, "97% Cl 3p"], [12.6, 22.5, 4, "84% Cl 3p"], [14.4, 25.0, 2, "77% Cl 3p"], [24.6, 16.4, 2, "99% Cl 3s"], [25.1, 15.0, 2, "82% Cl 3s"], [43.9, 47.3, 2, "100% Ta 5p", "DFT's"], [45.9, 46.0, 4, "98% Ta 5p", "DFT's"], [79.6, 36.4, 2, "99% Ta 5s", "DFT's"]], "BEB_cross_section_Å²": {"10 eV": 0.484, "12 eV": 1.07, "15 eV": 3.01, "20 eV": 6.14, "30 eV": 9.78, "50 eV": 12.2, "70 eV": 12.5, "100 eV": 11.8, "200 eV": 9.03, "500 eV": 5.15, "1000 eV": 3.09}, "its_peak": {"eV": 64, "Å²": 12.5}, "BEB_rate_coefficient_for_Maxwellian_electrons_m³_per_s": {"kT = 2 eV": 6.5e-16, "kT = 3 eV": 4.2e-15, "kT = 5 eV": 2.3e-14, "kT = 10 eV": 1e-13}, "agreement": "Its first level, at 8.08 eV, is 2% below ωB97M-V's vertical ionisation energy without its spin–orbit shift. Its peak is 9% above that on Hartree–Fock's levels, and its rate at kT = 3 eV is 16% above theirs."}, "in_ωB97M-V": {"dipole_moment_D": 0.0, "mean_polarisability_Å³": 11.2}, "atoms_in_ωB97X-D3(BJ)_Å": "Ta 0.000 0.000 0.000; Cl 2.175 -0.134 0.725; Cl -2.175 0.134 -0.726", "notes_on_the_results": {"doubts": ["The methods disagree on the spin of TaCl2: the doublet is lower in ωB97M-V, by up to 0.03 eV. The relaxed TaCl2 is taken as the quartet in every method."]}, "run_times": ["ωB97X-D3(BJ) relaxations of a neutral species, with its vibrations, and its single points in four functionals and with spin–orbit coupling, and its ions at that structure, its Hartree–Fock orbitals and its dipole in small fields, in PySCF (3 atoms): 495 s on 4 vCPUs (AMD EPYC).", "ωB97X-D3(BJ) single points of a neutral and its cation, with the neutral's Hartree–Fock orbitals and G0W0 levels, in PySCF (3 atoms): 20 s on 4 vCPUs (AMD EPYC)."]}